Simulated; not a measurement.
{"formula": "La4ZnGaN", "space_group": "Cmcm", "property": "optical response and colour of a metal", "method": {"name": "r²SCAN", "program": "dft", "known_error": "In our tests on 21 metals, its reflectance near 633 nm missed the measured one by 4 percentage points in the median, but by 19 to 28 in copper, TiN and AuAl₂, and in an earlier test by 38 in VN."}, "notes": ["The spectrum is that of independent particles, without local fields or spin–orbit coupling. The free electrons' damping isn't calculated, but taken as 0.1 eV. The transitions between bands are smeared by 0.1 eV, and their lifetimes, which would smooth peaks and dips, are left out.", "A reflectance is a flat surface's at normal incidence, and the colour is that of its mirror reflection in daylight. They and ε are means over polarisations. The film is free-standing and has that mean ε, and the sunlight is AM1.5G. The sphere is far smaller than the wavelength, and a value for a range is a mean over photon energy.", "r²SCAN misplaces the f levels of La, so the transitions from or to them are unreliable."], "caution": "Some of these results are doubtful; see the notes after them.", "structure": {"cell": {"a": 7.287, "b": 14.659, "c": 7.29}, "sites": [["La", "4c", 0, 0.073, 0.25], ["La", "4c", 0, 0.4257, 0.25], ["La", "8d", 0.25, 0.25, 0], ["Zn", "4c", 0, 0.8718, 0.25], ["Ga", "4c", 0, 0.63, 0.25], ["N", "4c", 0, 0.2503, 0.25]], "relaxed_in": "r²SCAN", "starting_structure": "a calculated one from the Alexandria database"}, "values": {"unscreened_plasma_energy_of_free_electrons_eV": null, "polarisation_of_plasmon_and_onset": "none, as they are those of the mean ε", "lowest_plasmon_eV": null, "interband_onset_eV": null, "reflectance_percent": {"450 nm": 52, "550 nm": 53, "633 nm": 53, "650 nm": 53}, "permittivity_at_633_nm": {"ε1": -0.07, "ε2": 19}, "interband_ε2": {"0.5 eV": 15, "0.75 eV": 34, "1 eV": 34, "1.25 eV": 35, "1.5 eV": 29, "2 eV": 18, "3 eV": 9.1, "5 eV": 5.7}, "plasmonic_quality_−ε1/ε2_at_633_nm": 0.0, "colour_CIELAB": {"L*": 78, "a*": -1, "b*": 0, "C*": 1}, "sunlight_absorbed_by_an_opaque_piece_percent": 45, "daylight_through_a_10_nm_film_percent": 26, "width_of_hyperbolic_range_eV": 0.0, "absorption_of_a_small_sphere_in_water_um2_per_um3": {"400 to 700 nm": 20, "700 to 1350 nm": 4.7}, "mean_interband_ε2_from_800_to_2500_nm": 31}, "ground_state": {"method": "r²SCAN", "program": "dft", "energy_above_hull_meV_per_atom": 53, "magnetic_order": "none"}, "notes_on_the_results": {"notes": ["In this method it is a semimetal, whose few free carriers depend on how the Fermi level is smeared. Their plasma energy comes out about 1.4 eV (1.2 along a, 1.6 along b and 1.2 along c), which is too rough to count as a value, and the plasmon gets none either.", "Up to 8 eV, the mean ε₂ of the transitions between bands has local peaks of 35 at 1.1 eV and 3.8 at 7.7 eV. It is already over 1 at 0.3 eV, the lowest energy that is looked at, so no onset is given.", "At 633 nm, by axis, ε is −1.9 + 20i along a, 4.5 + 17i along b and −2.8 + 19i along c. Depending on the polarisation, it reflects 55% along a, 48% along b and 56% along c, a contrast of 9 points by the unrounded values.", "Between 0.5 and 5 eV, a small sphere of it in water absorbs with its most prominent peak at 3.76 eV, where its cross-section for each volume is 57 μm² per μm³ and ε is −1.2 + 5.4i for the polarisation that absorbs most. By 5 eV that cross-section has risen further, to 73. The sphere's plasmon needs ε₁ near −3.5 and a small ε₂.", "From 1.68 eV to 2.39 eV, ε₁ is negative for one polarisation and positive for another, and that is the widest of several such stretches. But to count as hyperbolic it has to be larger in size than ε₂ in both, and no such range is 0.05 eV wide. Within that stretch it comes nearest at 2.18 eV, where ε is −2.8 + 16i along a, 4.1 + 19i along b and −3.3 + 16i along c."]}, "run_times": {"this_property": ["r²SCAN single point with independent-particle optics (14 atoms, 144 k-points, 36-point k-mesh for the optics, 277 bands, k·p interpolation between the k-points): 4.8 min on 4 vCPUs (Intel Xeon)."]}}